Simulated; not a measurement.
{"formula": "C8H12Li2N2O13", "space_group": "P2_1/m", "property": "band gap under pressure", "method": {"name": "r²SCAN+rVV10, from cells of slightly less and more volume with the shape and atoms relaxed, at 0 K", "program": "dft", "known_error": "In our tests of r²SCAN on nine mostly stiff crystals without moments, the gap's dE/d ln V was on average 1.0 eV from the measured one and its dE/dP 7 meV per GPa, though a soft crystal's error per GPa can be many times that."}, "notes": ["Its molecules, chains or layers are only weakly bound to one another, so the modulus, and any slope per GPa, is rough.", "The remaining notes are on the crystal's structure and ground state.", "The gap in r²SCAN+rVV10 is typically 20 to 30% too narrow, by our tests."], "structure": {"cell": {"a": 6.543, "b": 11.661, "c": 8.536, "beta": 99.93}, "sites": [["Li", "2e", 0.1259, 0.25, 0.4483], ["Li", "2e", 0.6645, 0.25, 0.4406], ["C", "4f", 0.1733, 0.0469, 0.9102], ["C", "4f", 0.256, 0.1505, 0.0103], ["C", "4f", 0.3882, 0.1506, 0.1597], ["C", "4f", 0.4879, 0.0519, 0.2627], ["O", "2e", 0.4357, 0.25, 0.5849], ["O", "2e", 0.9117, 0.25, 0.2374], ["O", "2e", 0.9213, 0.25, 0.6016], ["O", "4f", 0.0666, 0.0641, 0.7788], ["O", "4f", 0.1594, 0.0857, 0.4214], ["O", "4f", 0.2192, 0.5537, 0.9656], ["O", "4f", 0.3823, 0.5757, 0.6204], ["O", "4f", 0.4383, 0.5526, 0.2212], ["N", "2e", 0.196, 0.25, 0.9416], ["N", "2e", 0.4489, 0.25, 0.2265], ["H", "4f", 0.0324, 0.6844, 0.3298], ["H", "4f", 0.0605, 0.0372, 0.3525], ["H", "4f", 0.1297, 0.6835, 0.8292], ["H", "4f", 0.2372, 0.0334, 0.4986], ["H", "4f", 0.3305, 0.5552, 0.1061], ["H", "4f", 0.4685, 0.1835, 0.6533]], "relaxed_in": "r²SCAN+rVV10", "starting_structure": "a measured one from the Crystallography Open Database"}, "values": {"gap_slope_with_pressure_meV_per_GPa": -59.5, "gap_slope_with_log_volume_eV": 1.27, "least_direct_gap_slope_with_log_volume_eV": 1.07, "hydrostatic_bulk_modulus_GPa": 21.3}, "ground_state": {"method": "r²SCAN+rVV10", "program": "dft", "energy_above_hull_meV_per_atom": 116, "band_gap_eV": 2.86, "magnetic_order": "none"}, "notes_on_the_results": {"notes": ["With 2% less and more volume (steps of 0.02 in ln V), and the shape and atoms relaxed, the pressure changes by +0.46 and −0.39 GPa, which is a bulk modulus of 21.3 GPa. Each 1% of volume changes a by 0.53%, b by 0.20% and c by 0.41%, and the angles too.", "The r²SCAN+rVV10 gap changes by −24 meV when squeezed and by +26 meV when stretched, so dE/d ln V is 1.27 eV and dE/dP is −59.5 meV per GPa.", "The least direct gap changes by −23 meV when squeezed and by +20 meV when stretched, so its dE/d ln V is 1.07 eV and its dE/dP is −49.9 meV per GPa.", "The remaining notes are on the crystal's structure and ground state.", "Its volume ends 7% smaller than in the measured structure from which it began. The calculation leaves out thermal and zero-point expansion."]}, "run_times": {"this_property": ["r²SCAN+rVV10 relaxation in a fixed cell, 7 runs (74 atoms, 60 k-points): from 31 s (6 steps) to 2.8 min (8 steps) on 16 vCPUs, summing to 10 min.", "r²SCAN+rVV10 single point with band energies, 3 runs (74 atoms, 20 k-points, bands at 42 k-points): 12 to 13 s each on 16 vCPUs (AMD EPYC), summing to 38 s.", "Together these used 2.9 vCPU-hours."]}}